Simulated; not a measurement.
{"formula": "SrHfO3", "space_group": "Cmcm", "property": "vacancy", "of": {"defect": "Sr vacancy", "charge": 0}, "method": {"name": "r²SCAN supercell, relaxed in a fixed cell", "program": "dft", "known_error": "In 25 pure metals the vacancy's energy was 0.3 eV from the measured one on average and up to 1.1 eV off, and five vacancies other than O's in compounds with a gap were 0.2 to 1.1 eV too low; no alloy or metallic compound was checked, and of magnetic compounds only two oxides, whose O vacancies were 0.3 and 0.9 eV too high."}, "notes": ["Only the neutral defect was calculated, though in a crystal with a gap a charged one may cost less.", "An element's sites are numbered in the order in which the structure lists them.", "The values leave out spin–orbit coupling.", "The remaining notes are on the crystal's structure and ground state.", "The gap in r²SCAN is typically 20 to 30% too narrow, by our tests."], "structure": {"cell": {"a": 8.13, "b": 8.225, "c": 8.183}, "sites": [["Sr", "4c", 0, 0.0065, 0.25], ["Sr", "4c", 0, 0.51, 0.25], ["Hf", "8d", 0.25, 0.25, 0], ["O", "8e", 0.2143, 0, 0], ["O", "8f", 0, 0.2832, 0.0434], ["O", "8g", 0.2053, 0.746, 0.25]], "relaxed_in": "r²SCAN", "starting_structure": "a calculated one from the Materials Project"}, "values": {"formation_energy_with_its_atom_put_in_its_element_eV": null, "element_as": null, "change_of_net_moment_muB": null}, "ground_state": {"method": "r²SCAN", "program": "dft", "energy_above_hull_meV_per_atom": 0, "magnetic_order": "none"}, "notes_on_the_results": {"notes": ["Its energy isn't settled. The crystal itself has a lower form, into which the defect lets it relax. With the atom put back, the supercell of 80 atoms relaxes to 4 meV per atom under the crystal, or 0.33 eV in all. There O has moved furthest, by 0.32 Å, and to within 0.1 Å the space group is P2_1/m. In a supercell of 80 atoms that repeats every 11.5 Å, the calculation gave 9.74 eV for the vacancy on Sr1, against fcc Sr (space group Fm-3m, ferromagnetic in r²SCAN, unlike the real metal; the moments lower that metal by about 8 meV per Sr atom). That is after 0.15 eV was taken off, by an estimate, for electrons or holes that crowd the bands. The vacancy is set against the supercell relaxed without it, which lies 0.33 eV under the undistorted crystal. A lone vacancy's energy in this crystal may be very different, so nothing here counts as a value. A learned potential (PET-OMat) gave DFT its first guess. Eight further starting structures for DFT had a new bond between two of the vacancy's anions. Those gave no clearly lower form."]}, "run_times": {"this_property": ["The learned potential PET-OMat, relaxations of a supercell with a vacancy (79 atoms, 2 defect positions): 82 s on 16 vCPUs (Intel Xeon).", "r²SCAN relaxation in a fixed cell, 16 runs (2×2×2 k-mesh): from 28 s (79 atoms, 5 steps) to 3.0 min (79 atoms, 12 steps) on 16 vCPUs (AMD EPYC), summing to 24 min.", "r²SCAN single point, 32 runs: from 25 s (79 atoms, 2×2×2 k-mesh) to 2.0 min (79 atoms, 2×2×2 k-mesh, spin-polarised) on 16 vCPUs (AMD EPYC), summing to 35 min.", "r²SCAN single point (20 atoms, 64 k-points): 19 s on 4 vCPUs (AMD EPYC).", "Together these used 16 vCPU-hours.", "Its runs, timed or not, include those on the perfect crystal, but not any shared ones behind its element's energy."]}}